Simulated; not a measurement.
{"formula": "EuBiW2O9", "space_group": "Pnma", "property": "a calculation that gave no result", "of": "relaxed structure and ground state", "method": {"name": "PBEsol", "program": "VASP 6.6.1", "in_general": "The crystal is relaxed with density functional theory in VASP, a plane-wave PAW code, using PBEsol, a GGA functional, with spin. DFT starts from a learned potential's guess (PET-MAD or PET-OMat) where that lies near the starting structure, and from the starting structure too where the guess goes far. A few collinear magnetic orders are tried wherever a moment survives, and the relaxation keeps the starting symmetry unless such an order lowers it. All this is at 0 K, for perfectly ordered crystals, without zero-point energy, spin–orbit coupling, a Hubbard U or long-range dispersion forces. VASP gives the energies, forces and stresses, and our own optimiser moves the atoms and the cell, with the stress corrected for the finite cutoff."}, "notes": ["Its times may leave out other runs that it had begun."], "structure": {"relaxed_in": null, "starting_structure": "a measured one from the Crystallography Open Database", "before_relaxation": {"space_group": "Pnma", "cell": {"a": 32.295, "b": 5.652, "c": 3.985}, "sites": [["Eu", "4c", 0.1667, 0.25, 0.2364], ["Bi", "4c", 0.0276, 0.25, 0.794], ["W", "4c", 0.294, 0.25, 0.3002], ["W", "4c", 0.422, 0.25, 0.7976], ["O", "4c", 0.2414, 0.25, 0.226], ["O", "4c", 0.2984, 0.25, 0.742], ["O", "4c", 0.4269, 0.25, 0.243], ["O", "8d", 0.0281, 0.5237, 0.2357], ["O", "8d", 0.1114, 0.5047, 0.2329], ["O", "8d", 0.1788, 0.0254, 0.7294]]}}, "notes_on_the_results": {"notes": ["It was stopped before it finished."]}, "run_times": {"this_calculation": ["The learned potential PET-OMat, first guess at the structure, which DFT may not use (52 atoms): 15 s on 4 vCPUs (AMD EPYC).", "VASP, PBEsol single point, 2 runs (52 atoms, 18 k-points, spin-polarised, light settings): 47 min to 2.7 h each on 32 vCPUs.", "The learned potential PET-OMat, finite-difference Hessian to precondition DFT's relaxation, 3 runs (52 atoms): 16 to 21 s each on 4 vCPUs (AMD EPYC), summing to 55 s.", "VASP, PBEsol relaxation, unfinished, 2 runs (52 atoms, 36 k-points, spin-polarised): 5.0 to 10 h each on 32 vCPUs.", "VASP, PBEsol relaxation (52 atoms, 20 k-points, spin-polarised, 6 steps): 7.6 h on 32 vCPUs (AMD EPYC).", "Together these used 837 vCPU-hours."]}}